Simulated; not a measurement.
{"formula": "Co2HfSn", "space_group": "Fm-3m", "property": "magnetic moments under pressure", "method": {"name": "r²SCAN, from cells of slightly less and more volume with the shape and atoms relaxed, at 0 K", "program": "dft", "known_error": "In our tests of r²SCAN on three strongly magnetic metals, the net moment's fall with pressure was within 12% of the measured one in two of them, but three times too small in YFe₂, and in 29 crystals whose d ln m/d ln V was 1 or more, another meta-GGA found no magnetic order in half, and typically differed by a factor of two in the rest."}, "notes": ["The values leave out spin–orbit coupling.", "The remaining notes are on the crystal's structure and ground state.", "r²SCAN can give a metal moments that are too large, or that the real one lacks, and can choose the wrong order."], "values": {"log_moment_slope_with_log_volume": 1.1, "hydrostatic_bulk_modulus_GPa": 171}, "structure": {"cell": {"a": 6.221}, "sites": [["Co", "8c", 0.25, 0.25, 0.25], ["Hf", "4a", 0, 0, 0], ["Sn", "4b", 0.5, 0.5, 0.5]], "relaxed_in": "r²SCAN", "starting_structure": "a measured one from the Crystallography Open Database"}, "ground_state": {"method": "r²SCAN", "program": "dft", "energy_above_hull_meV_per_atom": 0, "magnetic_order": "ferromagnetic"}, "notes_on_the_results": {"notes": ["With 2% less and more volume (steps of 0.02 in ln V), and the shape and atoms relaxed, in the same magnetic order, the pressure changes by +3.57 and −3.25 GPa, which is a bulk modulus of 171 GPa.", "The integral of the spin density's size, which is 0.75 μB per atom, changes by −2.16% when squeezed and by +2.25% when stretched, so d ln m/d ln V is 1.10. The net moment doesn't change."]}, "run_times": {"this_property": ["r²SCAN relaxation in a fixed cell, 3 runs (4 atoms, 15×15×15 k-mesh, spin-polarised, 1 step): 7 s each on 16 vCPUs (AMD EPYC), summing to 21 s."]}}